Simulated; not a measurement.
{"formula": "CaAgAlF6", "space_group": "P-31c", "property": "large polarons", "method": {"name": "r²SCAN, by Fröhlich's model and Feynman's solution of it, from the band masses, the Born charges and the vibrations at Γ", "program": "dft", "known_error": "In our tests on six simple semiconductors and halides, the electrons' coupling lay within 20% of the value that follows from measurements in five (listed by Devreese, arXiv:cond-mat/0004497) and was half of it in CuCl (whose measured phonon we took from memory), and holes, edges of d or f bands and compounds of Pb, Bi or Po weren't tested."}, "notes": ["Masses are in electron masses, at the polar phonons' energy from each band edge, and α is the Fröhlich coupling. The model leaves out short-range forces, which can trap a carrier whatever its α.", "The remaining notes are on the crystal's structure and ground state.", "r²SCAN puts Cu's and Ag's filled d levels too high, so such a compound's gap is typically 1 to 2 eV too narrow, and can close."], "caution": "Some of these results are doubtful; see the notes after them.", "structure": {"cell": {"a": 5.589, "c": 9.226}, "sites": [["Ag", "2b", 0, 0, 0], ["Ca", "2c", "1/3", "2/3", 0.25], ["Al", "2d", "2/3", "1/3", 0.25], ["F", "12i", 0.0593, 0.4028, 0.6401]], "relaxed_in": "r²SCAN", "starting_structure": "a calculated one from the Alexandria database"}, "values": {"electron_frohlich_coupling": null, "electron_polaron_binding_meV": null, "electron_polaron_mass_m_e": null, "hole_frohlich_coupling": null, "hole_polaron_binding_meV": null, "hole_polaron_mass_m_e": null, "mean_longitudinal_polar_phonon_meV": null}, "ground_state": {"method": "r²SCAN", "program": "dft", "energy_above_hull_meV_per_atom": 61, "magnetic_order": "none"}, "notes_on_the_results": {"notes": ["A polar vibration is so soft that the coupling depends on small errors in the forces. The lowest polar one lies at 16 cm⁻¹, and its kinetic energy is 61% F and 26% Ag. Adding (2.5 meV)² to the square of each vibration's energy changes the coupling by more than our limit of 8%.", "ε∞ is 2.17 and ε₀ is too large to be sure of, and 1/ε∞ − 1/ε₀, as a mean over directions, is 0.402. The longitudinal polar modes that screen most lie between 5 and 82 meV. One mean stands for them only roughly. Of all this, only ε∞ counts as a value.", "Electrons, at Γ: the conductivity mass is 0.61, and α uses ⟨√m⟩² = 0.61. Summed over the polar modes, α is 8.85, and with a mean phonon of 24 meV the length √(ħ/2mω) is 16.1 Å. The polaron is bound by 269 meV, and its mass is 35. The polaron's binding and mass are unsure, since so strongly coupled a carrier may well trap itself and hop, which a large polaron's model doesn't describe. None of these numbers for the electrons counts as a value, since they rest on that soft vibration.", "Holes, at M: the conductivity mass is 3.4, and α uses ⟨√m⟩² = 6.5. Summed over the polar modes, α is 28.82, and with a mean phonon of 24 meV the length √(ħ/2mω) is 5.0 Å. The polaron is bound by 2180 meV, and its mass is 91000. With the band's anisotropy, the coupling is taken to add to the polaron's mass as α = 34.32 would in a round band. By direction and band, the masses run from about 2.4 to 35 or more, so one mass stands for them only roughly. The polaron's binding and mass are unsure, since so strongly coupled a carrier may well trap itself and hop, which a large polaron's model doesn't describe. None of these numbers for the holes counts as a value, since they rest on that soft vibration, and since in r²SCAN another valley at Γ, or a flat stretch of the band, lies within 0.05 eV of their edge, and the model leaves that out.", "The lowest vibration at Γ, at 16 cm⁻¹, is too near zero to tell whether the crystal would distort."]}, "run_times": {"this_property": ["r²SCAN DFPT Γ-point phonons, permittivity and Born charges with their ground state (18 atoms, 48 k-points, further k-points of its own for the field's response): 37 s on 16 vCPUs (AMD EPYC).", "r²SCAN single point with band energies, 4 runs (18 atoms, 48 k-points): from 5 s (bands at 48 k-points) to 10 s (bands at 98 k-points) on 16 vCPUs (AMD EPYC), summing to 27 s.", "r²SCAN single point with band energies (18 atoms, 48 k-points, bands at 12 k-points): 18 s on 4 vCPUs (Intel Xeon).", "Together these used 18 vCPU-minutes."]}}